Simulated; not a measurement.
{"formula": "CaAl2Se4", "space_group": "Cccm", "property": "Raman spectrum", "method": {"name": "harmonic modes at Γ, from force constants by displacements in r²SCAN+rVV10, and Born charges and Raman tensors by perturbation theory in r²SCAN, with Placzek's formula for a powder's areas at 532 nm and 300 K, off resonance", "program": "The DFT code, with our own scripts for the modes, their symmetries and their areas", "known_error": "In our tests on 40 insulators, half of 110 measured Raman lines were met within 1.4%, and nine in ten within 7%; the line of largest area was the one that is measured strongest in 8 of 10 crystals (whose spectra we took from memory), and no efficiency was set against a measured one."}, "notes": ["Strongest means of largest area. Widths aren't calculated, and a narrow line may stand taller.", "Only a few kinds of bond are examined in naming a mode's motion, so it may also stretch others.", "The remaining notes are on the crystal's structure and ground state.", "The gap in r²SCAN+rVV10 is typically 20 to 30% too narrow, by our tests."], "caution": "The crystal's structure or ground state is in some doubt; see the notes after the results.", "structure": {"cell": {"a": 6.209, "b": 10.594, "c": 10.605}, "sites": [["Ca", "4a", 0, 0, 0.25], ["Al", "8l", 0.0013, 0.2613, 0], ["Se", "8k", 0.25, 0.25, 0.1724], ["Se", "8l", 0.2327, 0.9215, 0]], "relaxed_in": "r²SCAN+rVV10", "starting_structure": "a calculated one from the Materials Project"}, "values": {"lines_allowed_by_symmetry": 21, "strongest_line_cm-1": 218, "strongest_line_percent_of_area": 56, "strongest_line_efficiency_1e-9_per_cm_per_sr": 1300, "total_efficiency_1e-9_per_cm_per_sr": 2300, "lines": [{"frequency_cm-1": 69, "symmetry": "B2g", "area_percent_of_strongest": "<1", "kinetic_energy_and_motion": "Se 83%, Ca 16%"}, {"frequency_cm-1": 72, "symmetry": "B3g", "area_percent_of_strongest": "<1", "kinetic_energy_and_motion": "Ca 55%, Se 45%"}, {"frequency_cm-1": 82, "symmetry": "B3g", "area_percent_of_strongest": "<1", "kinetic_energy_and_motion": "Se 82%"}, {"frequency_cm-1": 98, "symmetry": "B2g", "area_percent_of_strongest": 1, "kinetic_energy_and_motion": "Se 81%, Ca 19%"}, {"frequency_cm-1": 106, "symmetry": "B3g", "area_percent_of_strongest": "<1", "kinetic_energy_and_motion": "Se 86%"}, {"frequency_cm-1": 115, "symmetry": "B3g", "area_percent_of_strongest": "<1", "kinetic_energy_and_motion": "Se 69%, Ca 25%"}, {"frequency_cm-1": 122, "symmetry": "B2g", "area_percent_of_strongest": 12, "kinetic_energy_and_motion": "Se 65%, Ca 19%, Al 16%"}, {"frequency_cm-1": 123, "symmetry": "B1g", "area_percent_of_strongest": 15, "kinetic_energy_and_motion": "Se 77%, Al 22%"}, {"frequency_cm-1": 126, "symmetry": "Ag", "area_percent_of_strongest": "<1", "kinetic_energy_and_motion": "Se 78%, Al 22%"}, {"frequency_cm-1": 138, "symmetry": "B2g", "area_percent_of_strongest": 5, "kinetic_energy_and_motion": "Se 50%, Ca 46%"}, {"frequency_cm-1": 173, "symmetry": "B1g", "area_percent_of_strongest": "<1", "kinetic_energy_and_motion": "Ca 77%, Se 19%"}, {"frequency_cm-1": 178, "symmetry": "B1g", "area_percent_of_strongest": "<1", "kinetic_energy_and_motion": "Se 76%, Ca 17%"}, {"frequency_cm-1": 180, "symmetry": "Ag", "area_percent_of_strongest": 8, "kinetic_energy_and_motion": "Se 87%"}, {"frequency_cm-1": 218, "symmetry": "Ag", "area_percent_of_strongest": 100, "kinetic_energy_and_motion": "Se 99%"}, {"frequency_cm-1": 221, "symmetry": "B1g", "area_percent_of_strongest": "<1", "kinetic_energy_and_motion": "Se 94%"}, {"frequency_cm-1": 298, "symmetry": "Ag", "area_percent_of_strongest": "<1", "kinetic_energy_and_motion": "Al 77%, Se 23%; stretches Al–Se"}, {"frequency_cm-1": 299, "symmetry": "B1g", "area_percent_of_strongest": 12, "kinetic_energy_and_motion": "Al 75%, Se 24%; stretches Al–Se"}, {"frequency_cm-1": 302, "symmetry": "B3g", "area_percent_of_strongest": "<1", "kinetic_energy_and_motion": "Al 82%, Se 18%; stretches Al–Se"}, {"frequency_cm-1": 304, "symmetry": "B2g", "area_percent_of_strongest": 12, "kinetic_energy_and_motion": "Al 78%, Se 22%; stretches Al–Se"}, {"frequency_cm-1": 427, "symmetry": "Ag", "area_percent_of_strongest": 9, "kinetic_energy_and_motion": "Al 88%; stretches Al–Se"}, {"frequency_cm-1": 439, "symmetry": "B1g", "area_percent_of_strongest": 2, "kinetic_energy_and_motion": "Al 90%; stretches Al–Se"}], "optical_modes_by_where_symmetry_allows_them": {"Raman": "5Ag + 6B1g + 5B2g + 5B3g", "infrared": "3B1u + 6B2u + 6B3u", "neither Raman nor infrared": "3Au"}, "mean_electronic_permittivity": 5.38}, "ground_state": {"method": "r²SCAN+rVV10", "program": "dft", "energy_above_hull_meV_per_atom": 6, "magnetic_order": "none"}, "notes_on_the_results": {"notes": ["In the vibration at 218 cm⁻¹, with the largest move of an atom taken as 0.1 Å, the first-order changes of length include +0.07 to +0.09 Å for Al–Se (2.38 to 2.42 Å long, and changing most at 2.42) and −0.03 Å for Ca–Se (3.13 to 3.18 Å long).", "For the three strongest lines, the sites with at least 15% of the kinetic energy are: Se2 (51%) and Se1 (48%) in the Ag line at 218 cm⁻¹; Se2 (77%) and Al (22%) in the B1g line at 123 cm⁻¹; Al (75%) and Se2 (24%) in the B1g line at 299 cm⁻¹. An element's sites are numbered in the structure's order.", "A separate calculation of its harmonic spectrum, by frozen waves, found no imaginary mode at its own wavevectors.", "The remaining notes are on the crystal's structure and ground state.", "The crystal lies 6 meV per atom above another structure of this formula, one from OQMD in space group Fddd."]}, "run_times": {"this_property": ["r²SCAN+rVV10 finite-difference Γ-point phonons with their ground state (14 atoms, 32 k-points): 2.2 min on 4 vCPUs (Intel Xeon 6975P-C).", "r²SCAN DFPT permittivity and Born charges with their ground state (14 atoms, 32 k-points, further k-points of its own for the field's response): 71 s on 4 vCPUs (Intel Xeon Platinum 8259CL).", "r²SCAN DFPT Raman tensors and χ⁽²⁾ with their ground state (14 atoms, 18 k-points, 48-point k-mesh for the density and further k-points of its own for the field's response): 5.4 min on 16 vCPUs (Intel Xeon).", "Together these used 1.7 vCPU-hours."]}}